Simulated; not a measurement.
{"formula": "CoPt9Zn2", "space_group": "P4/mmm", "property": "magnetocrystalline anisotropy and orbital moments", "method": {"name": "r²SCAN with spin–orbit coupling, in the projected form, by second variation, summed by tetrahedra", "program": "dft", "known_error": "On 20 ferromagnetic metals in our tests, given their measured structures and orders, it had the measured easy direction for 16 and the anisotropy constant within a factor of two for 10, but another order can reverse its sign. r²SCAN has no unique form for spins that can tilt. On 60 random magnets with small cells, in the DFT code but with smearing, older PAW data and coarser k-meshes, the spin–orbit part in its multicollinear form, which we trust less, differed from the projected form's by a median of 21%, and had the other sign for 6. In the projected form, second variation came within 10% of self-consistent runs for 56 of the 58 of those that had both."}, "notes": ["In the calculated order, spins are opposed in all of the Co–Co pairs at 3.88 Å and in none at 5.49 Å. The real crystal's pattern can be another.", "With so heavy an element, second variation can be a third off a self-consistent result.", "The anisotropy is for 0 K, and includes the dipolar energy. We haven't tested the orbital moments against measurements.", "The remaining notes are on the crystal's structure and ground state.", "r²SCAN can give a metal moments that are too large, or that the real one lacks, and can choose the wrong order."], "structure": {"cell": {"a": 3.883, "c": 11.658}, "sites": [["Co", "1a", 0, 0, 0], ["Pt", "1c", 0.5, 0.5, 0], ["Pt", "2e", 0, 0.5, 0.5], ["Pt", "2h", 0.5, 0.5, 0.332], ["Pt", "4i", 0, 0.5, 0.1643], ["Zn", "2g", 0, 0, 0.3339]], "relaxed_in": "r²SCAN", "starting_structure": "a calculated one from the Alexandria database"}, "values": {"anisotropy_constant_MJ_per_m3": 1.47, "anisotropy_energy_meV_per_magnetic_atom": 1.6, "easy_axis": "c", "direction_is_clear_of_the_k_point_error": true, "orbital_moments_μB": {"spins along c": {"Co": 0.035}, "spins along a": {"Co": 0.038}}}, "ground_state": {"method": "r²SCAN", "program": "dft", "energy_above_hull_meV_per_atom": 0, "magnetic_order": "antiferromagnetic"}, "notes_on_the_results": {"notes": ["Spin–orbit coupling is added to the collinear state by second variation. In r²SCAN the spin moments within atomic spheres are Co ±2.34 μB.", "The easy axis is c. Spins at right angles to it, along a, cost 1.62 meV per magnetic atom more, so K = 1.47 MJ/m³, to within about 0.03 from the k-points and how they are summed.", "In meV per magnetic atom, the energy along a less that along c is made of +1.55 from spin–orbit coupling in second variation with smearing, +0.06 from removing the smearing and +0.01 from the dipolar fields between the atoms (without a sample's shape). Half the change in each element's spin–orbit energy is Co +0.04, Pt +1.44, Zn +0.00. That splits what two elements cause together equally between them, and would add up to the first part if second order were exact.", "Orbital moments are means over a site's atoms, projected on orthogonalised (Löwdin) atomic orbitals, in second variation, and positive where parallel to the atom's spin.", "The dipolar part is summed over the spin density of the run without spin–orbit coupling. It leaves out each atom's field on itself, taking an atom to be all the points that lie nearest to it.", "In its projected form, r²SCAN sees the spin density only along the direction that is being tested, so a tilt of the spins away from that direction has no exchange field.", "The finest k-mesh has 3,969 points. The directions' energies are summed on it by tetrahedra, which have no smearing but converge more slowly with the k-mesh. The density, the spin and orbital moments and the elements' shares have a Gaussian smearing of 0.1 eV. The PAW data and the cutoff, of 627 eV, are the defaults of the DFT code."]}, "run_times": {"this_property": ["r²SCAN single point (24 atoms, 147 k-points, spin-polarised): 56 s on 8 vCPUs (Intel Xeon).", "NumPy and SciPy, dipolar sum over the spin density: 18 s on 8 vCPUs (Intel Xeon).", "r²SCAN single point with force-theorem magnetic anisotropy, continued from the converged state, 2 runs (24 atoms, 147 k-points, spin-polarised): 11 min (1,176-point k-mesh for the non-self-consistent bands) and 22 min (3,969-point k-mesh for the non-self-consistent bands) on 8 vCPUs (Intel Xeon).", "Together these used 4.5 vCPU-hours."]}}